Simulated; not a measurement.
{"material": "amorphous B₀.₈Ta₀.₂O₁.₇ on GaN", "family": "amorphous insulators on GaN and silicon carbide", "design": {"channel": "GaN", "host": "B", "guest": "Ta", "share": 0.2, "nitrogen": 0}, "what": "one cell of amorphous B₀.₈Ta₀.₂O₁.₇", "formula": "Ta9B35O75", "method": "Quenched from the melt with the learned potential PET-MAD, which also gave the vibrations, and relaxed with its cell in r²SCAN (our DFT code). The gap with vibrations is from one snapshot, so its difference from the gap at rest is noisy. A gap is at Γ. It passes over one filled level for every 20 anions, and up to as many empty ones that are spread over fewer than ten atoms. The optical permittivity is from r²SCAN in VASP.", "check_against_measurements": {"summary": "Barriers for holes were compared with 18 photoemission values from three groups, mostly of simple oxides on GaN. A change of insulator within one group's values was 0.63 eV off, against 1.03 eV for predicting no change, but among the metal oxides alone it was hardly better than predicting no change. Barriers for electrons failed the same check (1.6 eV off, no better than no change), and oxynitrides, the interface's own dipole and the other properties are unchecked.", "properties": {"barrier for holes": {"bar": "missed, with an error in a change of 0.63 eV, where 0.5 was allowed and predicting no change gives 1.03", "least_change_taken_as_resolved": "0.65 eV"}}, "failed": {"barrier for electrons": "an error in a change of 1.63 eV, against a bar of 0.50 and 1.60 for predicting no change"}}, "known_limit": "Against 12 measured cases on GaN and SiC, ten of this method's conduction edges were within about 0.8 eV, as often high as low. MgO's was about 3 eV too low, and that of an oxide of Al and Ti 1.5 eV too high. So a change in the barrier for electrons between insulators was no better than predicting none.", "caveats": ["By our own rule, a cell is partly crystallised if its cations' strongest Bragg peak is over half a perfect crystal's. Glassy ones have 0.15 to 0.4 of it, and some lie between.", "The hybrid's gaps of these glasses can miss those of real films by about 2 eV either way. Silica's is 9.9 eV against a measured 8.9 (Afanas'ev and Stesmans, 2000), and MgO's barriers on GaN are 2.3 eV for holes and 0.1 for electrons, against a measured 1.2 and 2.8 (Supardan and colleagues, 2019)."], "quench_ps": 14.4, "partly_crystallised": false, "density_g_cm3": 3.134, "optical_permittivity_zz": 2.53, "gap_ev": {"r2scan": 4.418, "hse06": 5.582, "dielectric_dependent_pbe0": 7.819, "dielectric_dependent_pbe0_with_vibrations": 7.598}, "cations": {"B": {"anions_around": 3.0, "median_bond_angstrom": 1.369}, "Ta": {"anions_around": 5.444, "median_bond_angstrom": 1.945}}, "largest_force_left_ev_angstrom": 0.477, "structure_from_learned_potential": {"lattice_angstrom": [[11.944, 0.0, 0.0], [0.0, 11.944, 0.0], [0.0, 0.0, 11.944]], "sites_fractional": [["B", 0.8902, 0.4955, 0.5367], ["O", 0.3696, 0.6479, 0.847], ["B", 0.8364, 0.377, 0.3946], ["O", 0.3588, 0.0564, 0.6704], ["O", 0.4025, 0.6065, 0.56], ["O", 0.9815, 0.5176, 0.9894], ["O", 0.3958, 0.862, 0.6214], ["B", 0.0506, 0.4278, 0.9978], ["O", 0.3713, 0.1685, 0.9151], ["B", 0.1989, 0.6529, 0.6647], ["O", 0.3232, 0.1051, 0.1766], ["O", 0.292, 0.7639, 0.42], ["O", 0.0208, 0.6089, 0.175], ["O", 0.1121, 0.8439, 0.4307], ["Ta", 0.1521, 0.6744, 0.1164], ["O", 0.172, 0.7249, 0.5796], ["O", 0.2293, 0.5351, 0.1479], ["O", 0.0446, 0.0616, 0.3443], ["O", 0.8305, 0.9742, 0.5242], ["O", 0.4715, 0.5984, 0.0159], ["O", 0.7627, 0.5709, 0.9542], ["O", 0.6372, 0.6961, 0.0708], ["O", 0.7435, 0.7035, 0.776], ["O", 0.0105, 0.0493, 0.5667], ["O", 0.6617, 0.4754, 0.8046], ["B", 0.5883, 0.9998, 0.4581], ["Ta", 0.1228, 0.9988, 0.4671], ["O", 0.7544, 0.0832, 0.9422], ["B", 0.0409, 0.0923, 0.2356], ["B", 0.7039, 0.7463, 0.6809], ["Ta", 0.7508, 0.3646, 0.7156], ["O", 0.4025, 0.2221, 0.3812], ["B", 0.3623, 0.2506, 0.8349], ["O", 0.1407, 0.1909, 0.022], ["O", 0.9122, 0.1718, 0.8535], ["O", 0.8268, 0.4009, 0.8607], ["B", 0.8405, 0.6687, 0.4432], ["B", 0.6924, 0.4597, 0.1704], ["O", 0.7234, 0.6612, 0.4532], ["O", 0.3475, 0.9024, 0.2845], ["O", 0.6591, 0.0679, 0.4001], ["B", 0.6974, 0.0044, 0.8845], ["B", 0.6232, 0.1295, 0.7358], ["O", 0.7001, 0.7838, 0.2981], ["B", 0.9549, 0.8221, 0.0083], ["O", 0.2526, 0.0708, 0.4104], ["O", 0.883, 0.7379, 0.3631], ["O", 0.5439, 0.7389, 0.4113], ["B", 0.4626, 0.6535, 0.9145], ["O", 0.3047, 0.3472, 0.8544], ["B", 0.7447, 0.9076, 0.5587], ["O", 0.6457, 0.374, 0.5848], ["O", 0.4767, 0.9971, 0.4427], ["O", 0.6754, 0.2252, 0.7609], ["B", 0.6343, 0.1059, 0.2939], ["B", 0.1913, 0.7751, 0.4803], ["B", 0.2951, 0.4449, 0.1416], ["B", 0.5695, 0.6043, 0.0786], ["B", 0.2499, 0.383, 0.9478], ["B", 0.4381, 0.136, 0.6825], ["O", 0.23, 0.7544, 0.2282], ["O", 0.0211, 0.0063, 0.1612], ["B", 0.7507, 0.4839, 0.8777], ["B", 0.0693, 0.243, 0.097], ["B", 0.7511, 0.2712, 0.2478], ["O", 0.9189, 0.1233, 0.0412], ["O", 0.685, 0.3488, 0.1948], ["O", 0.5412, 0.4219, 0.421], ["O", 0.7716, 0.819, 0.6249], ["O", 0.8402, 0.4733, 0.6334], ["O", 0.3147, 0.4387, 0.4926], ["O", 0.3568, 0.4149, 0.2365], ["O", 0.2213, 0.9493, 0.5889], ["O", 0.9218, 0.4121, 0.4601], ["O", 0.5957, 0.7216, 0.6441], ["O", 0.5462, 0.1221, 0.6486], ["O", 0.6338, 0.0293, 0.7935], ["O", 0.2177, 0.6708, 0.9711], ["O", 0.532, 0.0862, 0.2495], ["B", 0.291, 0.8087, 0.308], ["O", 0.6342, 0.9196, 0.5289], ["Ta", 0.8865, 0.6082, 0.0824], ["Ta", 0.4748, 0.7453, 0.5528], ["Ta", 0.2746, 0.1053, 0.0264], ["O", 0.1899, 0.684, 0.7733], ["O", 0.8752, 0.2618, 0.6817], ["Ta", 0.3851, 0.0569, 0.3182], ["Ta", 0.4025, 0.3723, 0.3786], ["O", 0.7953, 0.5124, 0.1682], ["O", 0.2458, 0.9688, 0.9863], ["O", 0.0255, 0.346, 0.0747], ["O", 0.7323, 0.4263, 0.4107], ["O", 0.4085, 0.2356, 0.7322], ["O", 0.6984, 0.8943, 0.9205], ["O", 0.0516, 0.7851, 0.0528], ["O", 0.5943, 0.5129, 0.1439], ["O", 0.8433, 0.2989, 0.3119], ["B", 0.3159, 0.5288, 0.5637], ["B", 0.8845, 0.1679, 0.7424], ["O", 0.0579, 0.2004, 0.2036], ["O", 0.8636, 0.0636, 0.6968], ["Ta", 0.7003, 0.7377, 0.926], ["O", 0.877, 0.7423, 0.97], ["B", 0.8594, 0.1267, 0.9418], ["O", 0.3039, 0.3764, 0.0503], ["B", 0.6568, 0.7279, 0.3867], ["B", 0.9016, 0.0296, 0.5949], ["B", 0.3272, 0.9572, 0.6258], ["B", 0.9585, 0.0193, 0.0677], ["O", 0.9098, 0.6051, 0.5049], ["O", 0.845, 0.7432, 0.1701], ["O", 0.9296, 0.9325, 0.9988], ["O", 0.1463, 0.4272, 0.9342], ["B", 0.6434, 0.4064, 0.4788], ["O", 0.231, 0.5455, 0.6359], ["O", 0.7177, 0.1628, 0.2399], ["B", 0.8119, 0.7588, 0.2748], ["B", 0.2578, 0.6655, 0.8654], ["O", 0.5502, 0.7141, 0.8754]]}, "structure_after_r2scan": {"lattice_angstrom": [[11.933, 0.013, -0.603], [0.013, 11.114, -0.313], [-0.603, -0.313, 12.852]], "sites_fractional": [["B", 0.9109, 0.4352, 0.5156], ["O", 0.3505, 0.6911, 0.8362], ["B", 0.8241, 0.345, 0.3527], ["O", 0.3398, 0.0396, 0.7347], ["O", 0.4262, 0.6773, 0.5004], ["O", 0.9608, 0.4599, 0.9547], ["O", 0.4199, 0.8954, 0.6195], ["B", 0.0512, 0.3958, 0.9911], ["O", 0.3587, 0.1154, 0.0189], ["B", 0.1925, 0.6792, 0.6431], ["O", 0.2725, 0.0702, 0.228], ["O", 0.2074, 0.733, 0.4084], ["O", 0.0414, 0.6183, 0.0836], ["O", 0.0714, 0.8766, 0.4497], ["Ta", 0.1641, 0.7234, 0.077], ["O", 0.1157, 0.7218, 0.5671], ["O", 0.2701, 0.5931, 0.1151], ["O", 0.0492, 0.1069, 0.3783], ["O", 0.859, 0.036, 0.5728], ["O", 0.468, 0.6022, 0.9736], ["O", 0.7661, 0.5736, 0.9027], ["O", 0.6465, 0.6887, 0.0316], ["O", 0.751, 0.7504, 0.7714], ["O", 0.0463, 0.1015, 0.5999], ["O", 0.7548, 0.5155, 0.7153], ["B", 0.6096, 0.0273, 0.4643], ["Ta", 0.1264, 0.0318, 0.4941], ["O", 0.729, 0.1235, 0.9432], ["B", 0.0184, 0.1231, 0.2756], ["B", 0.7272, 0.7813, 0.6733], ["Ta", 0.787, 0.3446, 0.6774], ["O", 0.3906, 0.2429, 0.371], ["B", 0.3748, 0.1835, 0.9349], ["O", 0.115, 0.1344, 0.0629], ["O", 0.9199, 0.1434, 0.9048], ["O", 0.7608, 0.3674, 0.8311], ["B", 0.845, 0.6203, 0.4325], ["B", 0.6917, 0.4253, 0.1042], ["O", 0.7434, 0.6727, 0.4507], ["O", 0.3217, 0.8869, 0.3521], ["O", 0.6578, 0.0889, 0.3934], ["B", 0.688, 0.0312, 0.8765], ["B", 0.617, 0.1384, 0.7132], ["O", 0.7227, 0.7408, 0.2782], ["B", 0.9282, 0.8461, 0.0359], ["O", 0.266, 0.0972, 0.4567], ["O", 0.888, 0.6326, 0.3391], ["O", 0.5868, 0.792, 0.3975], ["B", 0.4526, 0.6695, 0.8867], ["O", 0.3106, 0.2817, 0.9141], ["B", 0.7801, 0.9523, 0.5828], ["O", 0.701, 0.3798, 0.5388], ["O", 0.4969, 0.9989, 0.4622], ["O", 0.6794, 0.2122, 0.6642], ["B", 0.6057, 0.0938, 0.2909], ["B", 0.1326, 0.7738, 0.4762], ["B", 0.3065, 0.4848, 0.1425], ["B", 0.5725, 0.5949, 0.0302], ["B", 0.2517, 0.3546, 0.9788], ["B", 0.4315, 0.1091, 0.7663], ["O", 0.1936, 0.7771, 0.2273], ["O", 0.9502, 0.037, 0.2214], ["B", 0.7591, 0.4882, 0.819], ["B", 0.0686, 0.2293, 0.1223], ["B", 0.7239, 0.2379, 0.2072], ["O", 0.8762, 0.1521, 0.079], ["O", 0.6724, 0.3145, 0.1399], ["O", 0.5504, 0.4418, 0.417], ["O", 0.8047, 0.8487, 0.6295], ["O", 0.919, 0.3872, 0.6099], ["O", 0.3273, 0.491, 0.4753], ["O", 0.3565, 0.4668, 0.2442], ["O", 0.2274, 0.9448, 0.5946], ["O", 0.9124, 0.3599, 0.4254], ["O", 0.6219, 0.757, 0.6217], ["O", 0.502, 0.1432, 0.6962], ["O", 0.6604, 0.0448, 0.7728], ["O", 0.1869, 0.6918, 0.9308], ["O", 0.4963, 0.0612, 0.2719], ["B", 0.2392, 0.7983, 0.325], ["O", 0.6675, 0.9695, 0.5452], ["Ta", 0.8848, 0.5824, 0.0355], ["Ta", 0.5141, 0.8175, 0.5265], ["Ta", 0.2469, 0.0427, 0.0858], ["O", 0.1699, 0.6881, 0.7452], ["O", 0.8982, 0.2315, 0.7368], ["Ta", 0.3679, 0.0538, 0.3562], ["Ta", 0.4034, 0.406, 0.373], ["O", 0.7973, 0.4614, 0.0913], ["O", 0.2529, 0.8824, 0.0551], ["O", 0.0461, 0.337, 0.0824], ["O", 0.7251, 0.4107, 0.3595], ["O", 0.452, 0.1469, 0.8691], ["O", 0.6779, 0.919, 0.9143], ["O", 0.0402, 0.8441, 0.0542], ["O", 0.5958, 0.4911, 0.0798], ["O", 0.8225, 0.2628, 0.2706], ["B", 0.344, 0.602, 0.5292], ["B", 0.9224, 0.1394, 0.7983], ["O", 0.0618, 0.2159, 0.2265], ["O", 0.957, 0.0361, 0.7465], ["Ta", 0.6954, 0.7514, 0.9045], ["O", 0.8667, 0.7522, 0.9787], ["B", 0.8402, 0.1426, 0.9724], ["O", 0.3008, 0.3824, 0.0778], ["B", 0.6834, 0.7353, 0.3742], ["B", 0.9534, 0.0603, 0.6419], ["B", 0.3288, 0.9607, 0.6483], ["B", 0.8979, 0.0438, 0.1236], ["O", 0.8983, 0.5568, 0.5093], ["O", 0.8555, 0.6768, 0.162], ["O", 0.865, 0.9422, 0.0646], ["O", 0.1477, 0.3915, 0.9416], ["B", 0.6636, 0.4106, 0.4443], ["O", 0.2904, 0.6283, 0.6149], ["O", 0.6662, 0.1327, 0.2159], ["B", 0.823, 0.6842, 0.2582], ["B", 0.2358, 0.688, 0.8399], ["O", 0.5464, 0.7124, 0.8458]]}, "run_times": ["r²SCAN and HSE06 on the channel's crystal in our DFT code (4 atoms): 11 s on 16 vCPUs (Intel Xeon).", "melt, quench and vibrations of the glass with PET-MAD, 6 runs (119 atoms): 3,123 to 4,122 s each on 4 vCPUs (AMD EPYC).", "r²SCAN relaxation of the glass in our DFT code, 6 runs (119 atoms): 272 to 992 s each on 16 vCPUs (AMD EPYC, Intel Xeon).", "levels of the glass in our DFT code, once with HSE06 and twice with dielectric-dependent PBE0, 6 runs (119 atoms): 239 to 774 s each on 16 vCPUs (AMD EPYC, Intel Xeon).", "melt and quench of the insulator on the channel with PET-MAD, 10 runs (301 atoms): 1,010 to 2,274 s each on 16 vCPUs (AMD EPYC, Intel Xeon).", "r²SCAN relaxation of the stack in our DFT code, 10 runs (391 atoms): 358 to 926 s each on 16 vCPUs (AMD EPYC, Intel Xeon)."]}